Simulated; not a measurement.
{"formula": "CeCo4B4", "space_group": "P4_2/nmc", "property": "magnetic ground state among collinear orders", "method": {"name": "r²SCAN", "program": "dft", "known_error": "On metals of V to Ni other than oxides and halides in our tests, it told rightly whether a magnet has a net moment or is an antiferromagnet in 82 of 96, made strong magnets' net moments 14% too large on average, and gave moments to 13 of 22 that have no magnetic order."}, "notes": ["The moments are spins alone, and a site's is that within a sphere whose radius is about 0.4 of its atom's shortest bond.", "r²SCAN leaves the 4f electron of trivalent Ce at the Fermi level, which can make an insulator a metal. A partly filled 4f shell has several states in r²SCAN, and a calculation can end in one that is up to 0.1 eV per atom above the lowest. r²SCAN puts the magnetic metals Cr, Fe and Co too low in energy beside many of their compounds, so one that has been made can seem unstable, most of all where that element is among its competing phases.", "r²SCAN can give a metal moments that are too large, or that the real one lacks, and can choose the wrong order."], "caution": "Some of these results are doubtful; see the notes after them.", "structure": {"origin_choice": 2, "cell": {"a": 5.043, "c": 6.986}, "sites": [["Ce", "2a", 0.75, 0.25, 0.75], ["Co", "8g", 0.25, 0.5042, 0.6158], ["B", "8g", 0.25, 0.0768, 0.9097]], "relaxed_in": "r²SCAN", "starting_structure": "a measured one from the Crystallography Open Database"}, "values": {"magnetic_order": "antiferromagnetic", "kind_of_order_is_decided_in_this_method": true, "net_moment_μB_per_formula_unit": 0.0, "site_moments_μB": {"Co": [0.83, -0.83]}, "list_of_orders": [{"order": "spins opposed in none of the Co–Co pairs at 2.47 Å, none at 2.56 Å, none at 2.59 Å, all at 3.00 Å and none at 5.40 Å", "energy_meV_per_magnetic_atom": -10.9}, {"order": "spins opposed in none of the Co–Co pairs at 2.47 Å, none at 2.56 Å, half at 2.59 Å, half at 3.00 Å and all at 5.40 Å", "energy_meV_per_magnetic_atom": -9.6}, {"order": "the ground state's order (spins opposed in none of the Co–Co pairs at 2.47 Å, none at 2.56 Å, all at 2.59 Å, half at 3.00 Å and all at 5.40 Å)", "energy_meV_per_magnetic_atom": -9.6}, {"order": "spins opposed in none of the Co–Co pairs at 2.47 Å, none at 2.56 Å, half at 2.59 Å, half at 3.00 Å and none at 5.40 Å", "energy_meV_per_magnetic_atom": -9.3}, {"order": "parallel spins", "energy_meV_per_magnetic_atom": 0}, {"order": "spins opposed in all of the Co–Co pairs at 2.47 Å, half at 2.56 Å, all at 2.59 Å, none at 3.00 Å and half at 5.40 Å (0.5 μB on Co)", "energy_meV_per_magnetic_atom": 60}]}, "ground_state": {"method": "r²SCAN", "program": "dft", "energy_above_hull_meV_per_atom": 5}, "notes_on_the_results": {"notes": ["By their coarse meshes of k-points, the list's energies can be several meV off.", "Spins are parallel out to 2.48 Å, and opposed in 1/3 of the Co–Co pairs at 2.57 Å and in half at 3.00 Å.", "This is the lowest state found from 34 collinear starts. The list's distances and energies, per Co, are from rougher runs with fewer k-points, on the structure relaxed from parallel spins. With the two compared states relaxed and with the full k-points, this state lies 12.5 meV per Co below parallel spins. The order that is lowest in the list has no final run to set against this one, so the pattern of the opposed spins is in doubt. The list leaves out further states, from −7.6 up.", "In its magnetic order, a distortion shifts atoms by up to 0.03 Å, which is averaged out in the structure that is given."]}}